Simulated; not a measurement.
{"fragment": "CH2", "formula": "CH2", "face": "NiSi₂(111)", "about": "Part of a network of reactions for the thermal atomic layer deposition of NiSi2 on itself. The slab was cut from the crystal at rev-vdW-DF2's lattice (a = 5.437 Å), and is 10.9 Å thick, with its lowest 50% of atoms held and Si outermost. In rev-vdW-DF2 it had the lowest surface energy of 18 endings of 9 low-index faces that aren't polar, each in its smallest cell, at chemical potentials midway between those of the film's equilibria with its two neighbouring solids. In rev-vdW-DF2's tests of this slab with Cl, CO and an adatom, a finer k-mesh than the energies' moved an energy of adsorption by up to 0.02 eV (2.5%), a wider cell (where the site was the same) by 0.009 eV (1.1%), and more held layers by 0.01 eV (1.2%), where the percentages are of those energies' mean size.", "method": "Plane-wave PAW DFT. rev-vdW-DF2 made the structures and vibrations, from starts that learned potentials proposed, and r²SCAN+rVV10, optB88-vdW and RPBE are single points on those structures. optB88-vdW is close kin to rev-vdW-DF2, so their agreement shows little, and RPBE has no dispersion, so it binds large fragments too weakly. A star marks what is adsorbed. Each fragment is alone in its cell on a clean face, where a film that grows is crowded and rough. Energies are electronic, with no zero-point energy unless they say so. The slab is Ni36Si72, with its lowest 54 atoms held, in a cell of 1.15 nm² by 25 Å, with a dipole correction. Its k-mesh is 2×2 shifted for structures and 3×3 shifted for energies, which are extrapolated from a Gaussian smearing of 0.2 eV. Each energy had a search for lower electronic states. rev-vdW-DF2's also tested for a magnet, and the other methods have spin only where it found one. Free molecules and solids were relaxed in rev-vdW-DF2 too, in cells and meshes of their own, and each method has one cutoff for them and the slab. Atoms count as bonded within 1.22 times the sum of their covalent radii plus 0.1 Å, and hollows of different stacking aren't told apart. Wavenumbers are with the slab held still, so by the reduced mass the stretch of a bond to one of its atoms is too low, by up to about half where that atom is much the lighter.", "search": "The learned potential PET-MAD relaxed 32 starts, which were made by docking it at random sites. It then tried 16 changes to the lowest. Another learned potential relaxed 96 more starts. DFT relaxed 2 of the proposed structures.", "known_errors": ["Against 9 binding energies of H, O and small molecules on Ru, Rh and Ir, derived from measurements, the mean absolute error was 0.33 eV (29% of the mean size) in rev-vdW-DF2, 0.49 (43%) in r²SCAN+rVV10, 0.33 (29%) in optB88-vdW and 0.29 (25%) in RPBE. In rev-vdW-DF2, all of them were too strong. RPBE's error is mostly that of NH₃ and two alkanes, which it binds too weakly or not at all. In rev-vdW-DF2, 7 differences between them of over 0.2 eV (0.61 on average) were 25% off, and 100% had the right sign. So rev-vdW-DF2 missed our pass mark (0.2 eV and 25%, with differences under 50% off and 85% right in sign). Trends between faces are barely tested. No measured case had a halogen, a precursor or a large ligand, or was on Mo or a compound.", "A random 75 early fragments were searched again, about three times as hard and from another seed. In rev-vdW-DF2 that found a state over 0.1 eV lower (3% of a mean formation energy) in 6 of them, by at most 0.8 eV. The larger ones among them had had about 50 to 65 starts on PET-MAD, where later ones have 112."], "formation_energy_eV": {"reaction": "CH4(g) → CH2* + H2(g)", "rev-vdW-DF2": 1.07, "r²SCAN+rVV10": 1.13, "optB88-vdW": 1.05, "RPBE": 1.46, "range": "0.41 eV, 35% of their mean size (0.08 eV without RPBE)", "signs": "agree"}, "in_rev-vdW-DF2": {"bonded": "C to 1 Ni and 1 Si", "bonds_to_the_slab_Å": {"C1–Si(s)": [1.82], "C1–Ni(s)": [2.12]}, "own_bonds_Å": {"C1–H2": 1.1, "C1–H3": 1.1}, "bader_charge_e": -0.89, "bader_charges_e": {"C1": -0.96, "H2": 0.04, "H3": 0.04}, "work_function_eV": {"clean": 4.74, "with_it": 4.68}, "d_band_centre_of_the_bonded_atoms_when_clean_eV": -2.67, "largest_move_of_a_slab_atom_Å": 0.12, "wavenumbers_cm-1": "141 313 628 665 727 808 1332 2980 3058", "structure_Å": "C1 0.00 0.00 1.27; H2 0.62 -0.69 1.86; H3 -0.29 0.89 1.85; Ni(s) 0.84 0.48 -0.61; Si(s) -1.18 -0.69 0.07"}, "run_times": ["a search for a fragment's poses with the learned potential PET-MAD (111 atoms): 145 s on 16 vCPUs (AMD EPYC).", "relaxations with a learned potential, and not DFT (111 atoms): 8 s on one shared H100.", "rev-vdW-DF2 relaxation of a slab, 3 runs (108 to 111 atoms): 33 to 147 s each on 16 vCPUs (AMD EPYC, Intel Xeon).", "rev-vdW-DF2 single point on a slab, with a search for lower electronic states, 3 runs (108 to 111 atoms): 17 to 398 s each on 16 vCPUs (AMD EPYC).", "r²SCAN+rVV10 single point on a slab, with a search for lower electronic states, 2 runs (108 to 111 atoms): 141 to 201 s each on 16 vCPUs (AMD EPYC).", "optB88-vdW single point on a slab, with a search for lower electronic states, 2 runs (108 to 111 atoms): 29 to 75 s each on 16 vCPUs (AMD EPYC).", "RPBE single point on a slab, with a search for lower electronic states, 2 runs (108 to 111 atoms): 36 to 71 s each on 16 vCPUs (AMD EPYC, Intel Xeon).", "rev-vdW-DF2 force constants of an adsorbate by finite differences in the DFT code (111 atoms): 251 s on 16 vCPUs (AMD EPYC)."]}